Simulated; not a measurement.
{"what": "the Ga 2p, In 3d and As 3d XPS lines at a defect", "defect": "a vacancy of As", "place": "7.9 Å into the In₀.₅Ga₀.₅As from interface 2, the lower cation-terminated (001) face of In₀.₅Ga₀.₅As under Al₂O₃", "stack": "Al₂O₃ on cation-terminated In₀.₅Ga₀.₅As(001)", "series": ["XPS lines: the As vacancy in a stack of Al₂O₃ on cation-terminated In₀.₅Ga₀.₅As(001), by its depth at interface 2, the lower cation-terminated (001) face of In₀.₅Ga₀.₅As under Al₂O₃"], "model": "The clean cell has 262 atoms and is 11.8 × 11.7 Å in the plane. It repeats 19 Å of In₀.₅Ga₀.₅As and 13 Å of amorphous Al₂O₃, with no vacuum. The cell is a periodic stack of 19 Å of In₀.₅Ga₀.₅As(001), at its own r²SCAN lattice in the plane, and 13 Å of amorphous Al₂O₃, of about 3.2 g/cm³. The alloy is ordered, with In and Ga in alternate planes that are normal to the interface. The channel's two faces have 19 In–O, 14 Ga–O and 2 Ga–H bonds. The film has just enough oxygen to close every shell. The learned potentials NEP89 and PET-MAD melted the film and cooled it over about 140 ps, with restraints that kept the faces' chosen bonds, the layers and a small dipole, and kept it from crystallising. It was chosen from several such quenches for a clean gap and a weak field in the channel, in r²SCAN. r²SCAN made and undid 12 defects in it, to let it settle, and relaxed its atoms and its period. A real interface has many local structures, and this is only one model. The disorder of so small a cell leaves a built-in field of about 0.5 V/nm in the film, in HSE06, which shifts its levels with depth.", "method": "XPS binding energies by ΔSCF in VASP 6.6.1, with plane waves to 420 eV and PAW potentials, in the screened hybrid HSE06, the meta-GGA r²SCAN and the GGA PBEsol, each self-consistent. A binding energy is the total energy with one core electron taken from one atom, less the ground state's, with the atoms held. The valence electrons relax about the hole. The hole is spherical and has no spin, and the other core electrons are frozen, so there are no multiplets, spin–orbit splittings, satellites or widths. The structures were relaxed beforehand in our DFT code's HSE06. The runs have the one k-point (¼, ¼, ¼). The electron leaves the cell, and the hole's periodic images are removed by this study's own solution of Komsa and Pasquarello's model, with the layers' calculated optical permittivities. That leaves a lone hole at its nearest interface, with the thick layer on each side going on for ever, and with any layer of under 8.5 Å between them as it is. No layer has free carriers. The defect has the lowest form that a search found near its site, from starts that were built by rule or proposed by learned potentials. It's named as it was built, and its bonds show what it became. Only a few of the added and near atoms have a hole. Most near ones were picked for a bond to an added atom or for the largest change of their potential in our DFT code, so they aren't typical. Each charge has the spin that a search for lower electronic states found in our DFT code, and keeps it with the hole. Of the charges that stayed at the defect, those given are up to three that HSE06 has lowest as the Fermi level crosses the gap of In₀.₅Ga₀.₅As, with the one at its top, and the neutral one of a bare O vacancy. None under −4 was tried, and those over +4 only for some impurities and added protons. The defect's own images are removed by that model too, with static permittivities, and its cell is lined up with the clean stack at the far atoms. The PAW files are Al_GW, As_GW, Ga_d, H, In_d and O. VASP's warning from BRMIX comes once, as a charged cell's run starts from neutral atoms' densities, and is harmless there. Where mixing didn't settle, a run went on by direct minimisation, and any error from FEXCP is that first try's.", "known_errors": "Against measurements, this study's HSE06 values (r²SCAN's at metals) were off on average by 0.32 eV (28.4%) in 55 shifts of atoms at interfaces or defects (with the right sign in 50 of the 51 of 0.3 eV or more), 0.33 eV (12.1%) in 16 shifts between layers (with the right sign in 16 of the 16 of 0.3 eV or more) and 0.42 eV (42% of a typical shift of 1 eV) in 38 lines counted from another element's or from a metal's Fermi level. Our marks are 25% with nine right signs in ten for each of the first two groups, and 0.5 eV for the third. By those, the first misses. Without GeO₂'s values, whose miss led us to change Ge's PAW file, the first group was 0.29 eV (26.6%) off, and the first misses. 49 more measured values have no calculated one. A measured peak's assignment to a bonding is itself often inferred, and some were measured on another shell, as Ga's and Ge's 3d. Of the shifts in the first two groups, Ga's 6 were 0.39 eV (55%) off, too small; In's 2 were 0.20 eV (41%) off, too small; As's 2 were 0.53 eV (54%) off. As a test of the frozen core, HSE06's shifts between gas molecules were set against all-electron ΔSCF in PySCF: Ga 2p was, on average over 2 shifts, 0.08 eV (5%) too large; In 3d was, in one shift, within 0.01 eV (1%); As 3d was, in one shift, 0.16 eV (4%) too large. In r²SCAN, a cell of twice the area moved six shifts in three clean stacks by up to 0.04 eV (4% of a shift of 1 eV), and a 4 × 4 mesh of k-points by up to 0.01. A shift between two layers includes this model's interface dipole. Its error can only be judged from the band offsets, which have the functional's own error too. In our DFT code's HSE06 its barrier for holes from In₀.₅Ga₀.₅As into amorphous Al₂O₃, as a mean over its interfaces, is 0.50 eV (19%) under one laboratory's measurement. Over this study's defects the size checks average 0.02, 0.03 and 0.07 eV at charges 0, ±1 and ±2 (about 9, 3 and 6% of the initial-state changes), though far-reaching forms have none. At ±3 and ±4, where few have one, the correction for the defect's images averages 0.4 eV (25%). No higher charge has one, so those are the least sure. ", "conventions": "A shift is positive where the binding energy is higher, and counts from a layer's mean line in the clean stack: Ga 2p, In 3d and As 3d from that of the In₀.₅Ga₀.₅As. A mean line is that of the layer's regular inner atoms, with their mean initial state and the mean screening of up to three of them. A shift's initial-state part is that of the core's Kohn–Sham level in the ground state, and its final-state part is the rest, which comes from how the hole is screened. Each binding energy is calculated as a difference from the same line in a gas. A shift uses no measured value. The valence edge of In₀.₅Ga₀.₅As is its bulk's, at the layer's middle in the clean stack, in each functional's own bands, and a crystal's includes spin–orbit coupling. Its distance from this cell's last filled level is our DFT code's, with r²SCAN's for PBEsol. A measurement from the Fermi level is higher by that level's height over the edge. An IAO charge is an atom's charge in our DFT code's intrinsic atomic orbitals, in HSE06, without the hole. Atoms keep their numbers in the clean stack. A depth counts from the plane that divides two layers, which an interface's own atoms can lie on either side of. Interface 1 is the upper cation-terminated (001) face of In₀.₅Ga₀.₅As under Al₂O₃. Interface 2 is the lower cation-terminated (001) face of In₀.₅Ga₀.₅As under Al₂O₃. Added atoms follow the last. A change is an atom's binding energy with the defect, less its own in the clean stack. Places in Å count from the defect's centre, with z across the layers. A size check is what a cell of twice the area, relaxed again, would add to a line's initial-state part, going by the potential at that atom in our DFT code's HSE06. The values don't include it.", "mean_lines_of_the_clean_stack": [{"line": "In 3d", "layer": "In₀.₅Ga₀.₅As", "inner_atoms": 20, "of_which_a_hole_counts_in_the_mean": 1, "shift_eV": "the zero", "In 3d binding energy from the valence edge of In₀.₅Ga₀.₅As, less that of gaseous InCl₃ from the vacuum, eV": {"HSE06": -9.45, "r²SCAN": -9.23, "PBEsol": -8.98}, "standard_deviation_of_their_initial_state_shifts_in_PBEsol_eV": 0.03, "slope_of_the_layer's_initial_state_shifts_along_z_in_PBEsol_eV_per_nm": 0.04, "part of the line that is screening by the other layers, in the continuum model, eV": 0.02}, {"line": "Ga 2p", "layer": "In₀.₅Ga₀.₅As", "inner_atoms": 20, "of_which_a_hole_counts_in_the_mean": 1, "shift_eV": "the zero", "Ga 2p binding energy from the valence edge of In₀.₅Ga₀.₅As, less that of gaseous GaCl₃ from the vacuum, eV": {"HSE06": -9.54, "r²SCAN": -9.33, "PBEsol": -9.05}, "standard_deviation_of_their_initial_state_shifts_in_PBEsol_eV": 0.04, "slope_of_the_layer's_initial_state_shifts_along_z_in_PBEsol_eV_per_nm": 0.04, "part of the line that is screening by the other layers, in the continuum model, eV": 0.02}, {"line": "As 3d", "layer": "In₀.₅Ga₀.₅As", "inner_atoms": 32, "of_which_a_hole_counts_in_the_mean": 1, "shift_eV": "the zero", "As 3d binding energy from the valence edge of In₀.₅Ga₀.₅As, less that of gaseous AsH₃ from the vacuum, eV": {"HSE06": -8.45, "r²SCAN": -8.34, "PBEsol": -8.0}, "standard_deviation_of_their_initial_state_shifts_in_PBEsol_eV": 0.03, "slope_of_the_layer's_initial_state_shifts_along_z_in_PBEsol_eV_per_nm": 0.04, "part of the line that is screening by the other layers, in the continuum model, eV": 0.02}], "the_same_atoms_in_the_clean_stack": [{"atom": "Ga38", "place": "6.4 Å into the In₀.₅Ga₀.₅As from interface 2", "bonds_angstrom": {"As30": 2.456, "As46": 2.482, "As29": 2.482, "As45": 2.482}, "iao_charge": 0.1, "Ga 2p shift, eV": {"HSE06": -0.03, "r²SCAN": -0.03, "PBEsol": -0.02}, "parts_of_PBEsol's_shift_eV": {"initial_state": -0.03, "final_state": 0.01}}, {"atom": "In37", "place": "6.4 Å into the In₀.₅Ga₀.₅As from interface 2", "bonds_angstrom": {"As26": 2.623, "As45": 2.624, "As44": 2.63, "As31": 2.631}, "iao_charge": 0.24, "In 3d shift, eV": {"HSE06": 0.01, "r²SCAN": 0.01, "PBEsol": 0.01}, "parts_of_PBEsol's_shift_eV": {"initial_state": 0.01, "final_state": 0.0}}, {"atom": "As48", "place": "7.8 Å into the In₀.₅Ga₀.₅As from interface 2", "bonds_angstrom": {"Ga54": 2.482, "Ga40": 2.488, "In51": 2.615, "In33": 2.621}, "iao_charge": -0.17, "As 3d shift, eV": {"HSE06": -0.01, "r²SCAN": -0.01, "PBEsol": 0.0}, "parts_of_PBEsol's_shift_eV": {"initial_state": 0.0, "final_state": 0.0}}], "with_the_defect": [{"charge": "+1", "net_spin_moment_mu_B": 0, "Fermi levels at which our DFT code's HSE06 has it lowest of the charges that stayed at the defect, in eV over the valence edge of In₀.₅Ga₀.₅As where that layer comes nearest, in a gap of 0.52 eV": [0.0, 0.52], "place": "7.9 Å into the In₀.₅Ga₀.₅As from interface 2", "new_bonds_angstrom": {"In37–In53": 3.07}, "atoms_with_a_hole": [{"atom": "Ga38", "which": "3.1 Å from the defect's centre", "place": "6.1 Å into the In₀.₅Ga₀.₅As from interface 2", "bonds_angstrom": {"As30": 2.394, "As29": 2.404, "As46": 2.415}, "bond_angles_degrees": [116, 118, 121], "iao_charge": 0.22, "Ga 2p shift, eV": {"HSE06": 0.71, "r²SCAN": 0.62, "PBEsol": 0.53}, "parts_of_PBEsol's_shift_eV": {"initial_state": 0.6, "final_state": -0.07}, "change_eV": {"HSE06": 0.74, "r²SCAN": 0.65, "PBEsol": 0.55}, "parts_of_PBEsol's_change_eV": {"initial_state": 0.62, "final_state": -0.07}, "size_check_eV": -0.01}, {"atom": "In37", "which": "2.1 Å from the defect's centre", "place": "6.8 Å into the In₀.₅Ga₀.₅As from interface 2", "bonds_angstrom": {"As26": 2.677, "As44": 2.68, "As31": 2.753, "In53": 3.068}, "iao_charge": 0.13, "In 3d shift, eV": {"HSE06": 0.21, "r²SCAN": 0.16, "PBEsol": 0.11}, "parts_of_PBEsol's_shift_eV": {"initial_state": 0.23, "final_state": -0.12}, "change_eV": {"HSE06": 0.2, "r²SCAN": 0.15, "PBEsol": 0.1}, "parts_of_PBEsol's_change_eV": {"initial_state": 0.22, "final_state": -0.12}, "size_check_eV": -0.02}, {"atom": "As48", "which": "4.0 Å from the defect's centre", "place": "7.8 Å into the In₀.₅Ga₀.₅As from interface 2", "bonds_angstrom": {"Ga54": 2.419, "Ga40": 2.494, "In33": 2.639, "In51": 2.658}, "iao_charge": -0.16, "As 3d shift, eV": {"HSE06": 0.41, "r²SCAN": 0.4, "PBEsol": 0.34}, "parts_of_PBEsol's_shift_eV": {"initial_state": 0.37, "final_state": -0.03}, "change_eV": {"HSE06": 0.42, "r²SCAN": 0.41, "PBEsol": 0.34}, "parts_of_PBEsol's_change_eV": {"initial_state": 0.37, "final_state": -0.03}, "size_check_eV": -0.02}], "near_atoms_angstrom": {"In53": [-1.48, 1.07, 1.07], "In37": [-1.44, -1.08, -1.12], "Ga54": [1.62, -1.81, 1.78], "Ga38": [1.62, 1.87, -1.8], "As61": [-0.05, 2.75, 2.71], "As31": [-0.01, -2.72, -2.81], "As48": [2.75, -2.94, -0.04], "As62": [2.77, -0.02, 2.93], "As30": [2.75, 0.1, -2.95], "As46": [2.79, 3.0, -0.02], "As26": [-3.08, 0.09, -2.87], "As44": [-3.11, -2.86, -0.02], "As58": [-3.14, 0.0, 2.86], "As29": [-0.12, 3.0, -3.02], "As42": [-3.15, 2.88, 0.0], "As63": [-0.04, -3.04, 3.01], "Ga70": [1.34, 1.47, 4.34]}, "PBEsol's initial-state changes of the near atoms' lines, with no hole, eV": {"In53 3d": 0.21, "In37 3d": 0.22, "Ga54 2p": 0.57, "Ga38 2p": 0.62, "As61 3d": 0.26, "As31 3d": 0.28, "As48 3d": 0.37, "As62 3d": 0.32, "As30 3d": 0.35, "As46 3d": 0.28, "As26 3d": 0.13, "As44 3d": 0.05, "As58 3d": 0.1, "As29 3d": 0.29, "As42 3d": 0.16, "As63 3d": 0.25, "Ga70 2p": 0.18}}], "agreement_of_the_functionals_on_the_changes": {"margin": 0.1, "all methods": {"on_each_atom's_sign": {"agree": 2, "disagree": 0, "too_close_to_tell": 1}, "on_each_pair's_order": {"agree": 3, "disagree": 0}}, "r²SCAN against HSE06": {"on_each_atom's_sign": {"agree": 3, "disagree": 0}, "on_each_pair's_order": {"agree": 3, "disagree": 0}, "mean_difference": -0.05, "mean_absolute_difference_as_percent_of_the_mean_size": 11.0, "mean_absolute_difference_in_changes_between_atoms_as_percent_of_their_mean_size": 14.8}, "PBEsol against HSE06": {"on_each_atom's_sign": {"agree": 2, "disagree": 0, "too_close_to_tell": 1}, "on_each_pair's_order": {"agree": 3, "disagree": 0}, "mean_difference": -0.123, "mean_absolute_difference_as_percent_of_the_mean_size": 27.2, "mean_absolute_difference_in_changes_between_atoms_as_percent_of_their_mean_size": 20.4}}, "median minutes for one hole on 32 CPUs, with each functional starting from the last one's orbitals": {"PBEsol": 7.3, "r²SCAN": 8.0, "HSE06": 43.9}, "run_times": ["single points of the ground state in VASP, in PBEsol, then r²SCAN, then HSE06, 2 runs (261 to 262 atoms): 4,899 to 5,646 s each on 32 vCPUs (AMD EPYC).", "single points with a core hole in VASP, in PBEsol, then r²SCAN, then HSE06, 9 runs (261 to 262 atoms): 2,879 to 5,266 s each on 32 vCPUs (AMD EPYC, Intel Xeon).", "single points with a core hole in VASP, in PBEsol, then r²SCAN (261 atoms): 893 s on 32 vCPUs (AMD EPYC)."]}